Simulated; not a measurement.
{"formula": "Sr2CuRuO6", "space_group": "C2/m", "property": "magnetic ground state among collinear orders", "method": {"name": "r²SCAN", "program": "dft", "known_error": "On insulators without a U in our tests, it told rightly whether a magnet has a net moment or is an antiferromagnet in 124 of 135, missed measured ordered moments by 0.4 μB on average, and gave an order to 9 of 22 that really have none. Its competing phases and elements may have used any of our builds. Put on one zero, their energies agreed within 0.13 meV per atom in nine of ten, but about one magnetic run in fifty ended in another state."}, "notes": ["The moments are spins alone, and a site's is that within a sphere whose radius is about 0.4 of its atom's shortest bond. That holds only a third to three quarters of a 4d or 5d ion's spin.", "A label such as O2 counts that element's sites, in the structure's order.", "r²SCAN binds monovalent Cu in oxides too weakly against divalent Cu and the metal, by about 0.1 eV for each Cu atom in our test against measurement. So it makes Cu₂O unstable against CuO and Cu, though the real one is stable."], "caution": "Some of these results are doubtful; see the notes after them.", "structure": {"cell": {"a": 9.551, "b": 5.498, "c": 5.587, "beta": 125.78}, "sites": [["Sr", "4i", 0.2506, 0, 0.7489], ["Cu", "2a", 0, 0, 0], ["Ru", "2d", 0, 0.5, 0.5], ["O", "4i", 0.2519, 0, 0.1955], ["O", "8j", 0.0297, 0.254, 0.2849]], "relaxed_in": "r²SCAN", "starting_structure": "a calculated one from the Open Quantum Materials Database"}, "values": {"magnetic_order": "antiferromagnetic", "kind_of_order_is_decided_in_this_method": false, "net_moment_μB_per_formula_unit": 0.0, "site_moments_μB": {"Cu": [0.85, -0.85], "Ru": [1.33, -1.33], "O2": [0.18, -0.18, 0.02, -0.02], "O1": [0.17, -0.17, 0.1, -0.1]}, "list_of_orders": [{"order": "Cu opposed to Ru (spins opposed in all of the Cu–Ru pairs at 3.87 Å and all at 3.92 Å)", "energy_meV_per_magnetic_atom": -10.4}, {"order": "spins opposed in all of the Cu–Ru pairs at 3.87 Å and half at 3.92 Å", "energy_meV_per_magnetic_atom": -7.3}, {"order": "the ground state's order (spins opposed in half of the Cu–Ru pairs at 3.87 Å and half at 3.92 Å)", "energy_meV_per_magnetic_atom": -5.4}, {"order": "spins opposed in all of the Cu–Ru pairs at 3.87 Å and none at 3.92 Å", "energy_meV_per_magnetic_atom": -1.3}, {"order": "parallel spins", "energy_meV_per_magnetic_atom": 0}]}, "ground_state": {"method": "r²SCAN", "program": "dft", "energy_above_hull_meV_per_atom": 31}, "notes_on_the_results": {"notes": ["By their coarse meshes of k-points, the list's energies can be several meV off.", "The crystal's relaxation began in space group P-1 with 10 atoms in the primitive cell, and ended within 0.03 Å of the higher symmetry of space group C2/m.", "The magnetic order is undecided, since the lowest states are too close to rank with confidence. One of them has a net moment of 1.0 μB per formula unit, and the values are for another. Spins are opposed in half of the Cu–Ru pairs at 3.87 Å and in half at 3.92 Å. The spins form (001) layers 2.3 Å apart, two up and two down. The pairs that O bridges at over 140° are Cu–O–Ru at 3.87 Å (162°) and 3.92 Å (167°), half opposed.", "This is the lowest state found from 15 collinear starts. The list's distances and energies, per Cu or Ru atom, are from rougher runs with fewer k-points, on one structure close to the final one. With the two compared states relaxed and with the full k-points, this state lies 34 meV per Cu or Ru atom below parallel spins. The order that is lowest in the list has no final run to set against this one, so the pattern of the opposed spins is in doubt. The list leaves out further states, from +3.3 up. In the list, the states at −10.4, −7.3, −1.3 and 0 are metals.", "In its magnetic order, a distortion shifts atoms by up to 0.07 Å, which is averaged out in the structure that is given. Before that averaging, Ru has 6 O at 1.89 to 2.01 Å; Cu has 6 O at 1.92 to 2.04 Å.", "Without a U, the gap in r²SCAN of a compound with moments on an open d shell can be several times too narrow.", "The ground state leaves out spin–orbit coupling, which is strong on Ru, and can change or remove the moments, and with them the order and any gap."]}}